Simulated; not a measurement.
{"formula": "LaSe2F", "space_group": "Pm", "property": "relaxed structure and formation energy", "method": {"name": "r²SCAN+rVV10", "program": "dft"}, "notes": ["The hull is built from a list of measured and predicted phases of these elements, in the same method. Most of those were relaxed by a learned potential and then loosely by DFT, which in a few left the potential's cell as it was.", "A label such as La1 counts that element's sites, in the structure's order.", "The formation energy is relative to double hcp La, trigonal Se and F₂ molecules.", "Our list of phases has no other structure of this formula, so none was compared."], "caution": "Some of these results are doubtful; see the notes after them.", "structure": {"cell": {"a": 6.462, "b": 4.273, "c": 7.392, "beta": 100.64}, "sites": [["La", "1a", 0, 0, 0], ["La", "1b", 0.2775, 0.5, 0.6537], ["Se", "1a", 0.352, 0, 0.3645], ["Se", "1a", 0.9955, 0, 0.4082], ["Se", "1b", 0.6612, 0.5, 1.001], ["Se", "1b", 0.7599, 0.5, 0.7047], ["F", "1a", 0.2635, 0, 0.8008], ["F", "1b", 0.1669, 0.5, 0.9832]], "relaxed_in": "r²SCAN+rVV10", "before_relaxation": {"source": "a calculated one from the Alexandria database", "space_group": "Pm", "cell": {"a": 6.61, "b": 4.288, "c": 7.604, "beta": 103.38}, "sites": [["La", "1a", 0, 0, 0], ["La", "1b", 0.2671, 0.5, 0.6552], ["Se", "1a", 0.339, 0, 0.3809], ["Se", "1a", 0.9825, 0, 0.401], ["Se", "1b", 0.6655, 0.5, 0.9924], ["Se", "1b", 0.751, 0.5, 0.7014], ["F", "1a", 0.2464, 0, 0.7999], ["F", "1b", 0.1653, 0.5, 0.9913]]}}, "values": {"formation_energy_eV_per_atom": -2.434, "energy_above_hull_meV_per_atom": 114, "cohesive_energy_eV_per_atom": 5.06, "band_gap_eV": 0.7, "gap_is_direct": true, "least_direct_gap_eV": 0.7, "density_g_per_cm3": 5.23, "volume_Å3_per_atom": 25.08, "magnetic_order": "none", "dimensions_of_bonding": 3, "is_polar": true, "nearest_neighbours_Å": {"Se–Se": 2.38, "La–F": 2.41}, "neighbours": {"La1": "3 F (2 at 2.41 and 1 at 2.45 Å) and 6 Se at 3.02 to 3.24 Å", "La2": "3 F (2 at 2.41 and 1 at 2.66 Å) and 7 Se at 3.07 to 3.43 Å", "Se1, Se2 and Se3": "1 Se at 2.38 to 2.39 Å and 3 La at 3.02 to 3.22 Å", "Se4": "1 Se at 2.39 Å and 4 La (1 at 3.07, 2 at 3.24 and 1 at 3.43 Å)", "F1": "3 La (2 at 2.41 and 1 at 2.45 Å)", "F2": "3 La (2 at 2.41 and 1 at 2.66 Å)"}, "lowest_mixture_of_other_formulas": [{"formula": "La2SeF4", "space_group": "R-3m", "share_of_atoms": 0.438, "formation_energy_eV_per_atom": -4.071, "structure_is_by_analogy": true}, {"formula": "LaSe2", "space_group": "P2_1/c", "share_of_atoms": 0.375, "formation_energy_eV_per_atom": -2.043, "structure_is_from": "the Materials Project"}, {"formula": "Se", "share_of_atoms": 0.188}], "energy_above_that_mixture_meV_per_atom": 114}, "notes_on_the_results": {"notes": ["DFT reaches this structure both by itself and after a learned potential has taken the relaxation's first steps. No distortion of lower symmetry was looked for, except any that an order of spins or orbitals brings, so the crystal may be unstable against one.", "Through its 6 Se and 3 F, La1 shares faces with 4 La, and edges with 4 La. Through its 7 Se and 3 F, La2 shares faces with 4 La, edges with 4 La, and corners with 2 La.", "No moments survive from a start with parallel spins.", "The band gap is direct, at the zone-boundary point k = (0.5, 0, −0.5). Here k is in the reciprocal axes of the conventional cell.", "At its size, the gap in r²SCAN+rVV10 is typically 20 to 40% too narrow, by our tests, and can be under half the real one."], "on_the_method": {"known_error": "On compounds with a large volume per atom in our tests, it missed measured formation enthalpies by 0.06 eV per atom and volumes by 1.7% on average. Its competing phases and elements may have used any of our builds. Put on one zero, their energies agreed within 0.13 meV per atom in nine of ten, but about one magnetic run in fifty ended in another state."}}, "run_times": {"relaxation_and_ground_state": ["The learned potential PET-MAD, first guess at the structure, which DFT may not use (8 atoms): 14 s on 4 vCPUs (AMD EPYC).", "r²SCAN+rVV10 single point, 3 runs (8 atoms): from 18 s (48 k-points, spin-polarised) to 23 s (180 k-points) on 4 vCPUs (AMD EPYC), summing to 59 s.", "r²SCAN+rVV10 relaxation, 3 runs (8 atoms): from 12 s (48 k-points, 2 steps) to 25 s (48 k-points, 8 steps) on 4 vCPUs (AMD EPYC), summing to 53 s.", "r²SCAN+rVV10 single point with band energies (8 atoms, 120 k-points, bands at 193 k-points): 15 s on 16 vCPUs (AMD EPYC).", "r²SCAN+rVV10 single point with band energies (8 atoms, 120 k-points, bands at 5 k-points): 14 s on 4 vCPUs (AMD EPYC).", "Together these used 13 vCPU-minutes."]}}